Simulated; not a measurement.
{"formula": "AuSe", "space_group": "C2/m", "property": "relaxed structure and ground state", "method": {"name": "vdW-DF2", "program": "VASP 6.6.1", "in_general": "The crystal is relaxed with density functional theory in VASP, a plane-wave PAW code, using vdW-DF2, a nonlocal van der Waals functional, with spin. DFT starts from a learned potential's guess (PET-MAD or PET-OMat) where that lies near the starting structure, and from the starting structure too where the guess goes far. A few collinear magnetic orders are tried wherever a moment survives, and the relaxation keeps the starting symmetry unless such an order lowers it. All this is at 0 K, for perfectly ordered crystals, without zero-point energy, spin–orbit coupling or a Hubbard U. VASP gives the energies, forces and stresses, and our own optimiser moves the atoms and the cell, with the stress corrected for the finite cutoff.", "caveats": ["Another known form has the same space group, so a measurement may be of that."]}, "structure": {"cell": {"a": 8.927, "b": 3.854, "c": 6.784, "beta": 104.19}, "sites": [["Au", "2a", 0, 0, 0], ["Au", "2d", 0, 0.5, 0.5], ["Se", "4i", 0.1469, 0, 0.7267]], "relaxed_in": "vdW-DF2", "starting_structure": "a measured one from the Crystallography Open Database", "before_relaxation": {"space_group": "C2/m", "cell": {"a": 8.355, "b": 3.663, "c": 6.262, "beta": 106.03}, "sites": [["Au", "2a", 0, 0, 0], ["Au", "2d", 0, 0.5, 0.5], ["Se", "4i", 0.162, 0, 0.732]]}}, "values": {"volume_Å3_per_atom": 28.29, "density_g_per_cm3": 8.1, "formation_energy_eV_per_atom": -0.158, "band_gap_eV": 0.09, "least_direct_gap_eV": 0.92, "magnetic_order": "none"}, "measured": ["Measured at an unlisted temperature: a = 8.355 Å, b = 3.663 Å, c = 6.262 Å and β = 106.03° (Rabenau and Schulz, Journal of the Less Common Metals, 1976; COD 1510294). The relaxed volume is 22.9% larger. In the measured cell, the relaxed fractional coordinates put every atom within 0.13 Å of its measured place."], "notes_on_the_results": {"notes": ["Relaxed AuSe: space group C2/m, 4 atoms in the primitive cell, 28.29 Å³ per atom, 8.10 g/cm³", "Neighbours: Au1 has 2 Se at 2.52 Å (180° apart) [4 more Se at 3.77 Å]. Au2 has 4 Se at 2.61 Å [AuSe₄ square, angles 85 to 95°]. Se has 3 Au (1 at 2.52 and 2 at 2.61 Å). The shortest Au–Au distance is 3.85 Å.", "The strongest bonds, judged by their lengths, form layers, and the shortest contact between those is Au–Se at 3.77 Å.", "Formation energy: −0.158 eV per atom, from fcc Au (space group Fm-3m) and trigonal Se (space group P3_121).", "Magnetism: no moments survive from a start with parallel spins.", "Band gap (vdW-DF2): 0.09 eV, indirect, from the zone-boundary point k = (1, 0, −0.5) to a point near k = (1, 0.3, 0). The least direct gap is 0.92 eV, at a point near k = (0.75, 0.25, 0.19). Here k is in the reciprocal axes of the conventional cell."]}, "run_times": {"this_calculation": ["VASP, vdW-DF2 single point, 2 runs (4 atoms): 33 s (50 k-points, spin-polarised, light settings) and 47 s (240 k-points) on 16 vCPUs.", "The learned potential PET-OMat, finite-difference Hessian to precondition DFT's relaxation, 2 runs (4 atoms): 8 to 9 s each on 4 vCPUs (AMD EPYC).", "VASP, vdW-DF2 relaxation, 2 runs (4 atoms): 2.1 min (192 k-points, 3 steps) and 3.0 min (100 k-points, 6 steps) on 16 vCPUs.", "VASP, vdW-DF2 single point with band energies (4 atoms, 192 k-points, bands at 427 k-points): 2.3 min on 16 vCPUs (AMD EPYC).", "Together these used 2.4 vCPU-hours."]}}